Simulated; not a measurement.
{"formula": "NdIr2Si2", "space_group": "P4/nmm", "property": "plasma frequency and Fermi velocity", "method": {"name": "r²SCAN", "program": "Our DFT code and BoltzTraP2 26.3.1", "known_error": "In our tests on 28 metals, its plasma frequencies missed the measured ones by 13% in the median and were mostly too high, most of all in the magnets Fe and FeSn, at 1.7 and 2.6 times the measured."}, "notes": ["BoltzTraP2 interpolated the bands from 126 irreducible k-points. The sums over the Fermi surface are at 300 K, without spin–orbit coupling. The plasma frequency is Drude's, unscreened. All electrons are taken to have one mean free path λ, which isn't calculated. Correlations that make electrons heavier are left out.", "The remaining notes are on the crystal's structure and ground state.", "A real form can lie above another if it is made at high pressure or temperature. DFT can also misrank two forms, as r²SCAN puts rutile above anatase, and hcp Co above bcc.", "Nd is calculated as trivalent, with its 4f electrons held in the core, so their moment and levels are left out. Its PAW file is pslibrary's, regenerated with an added f projector that was set by agreement with VASP.", "The ground state's values with spin–orbit coupling are our DFT code's without it, plus the changes that VASP finds in r²SCAN, since our DFT code can't add it with our PAW files that hold 4f electrons in the core."], "caution": "The crystal's structure or ground state is in some doubt; see the notes after the results.", "values": {"plasma_frequency_eV": 4.07, "rms_fermi_velocity_1e5_m_per_s": 4.77, "resistivity_times_mean_free_path_1e-16_ohm_m2": 15.4, "lowest_plasma_frequency_eV": 2.32, "highest_plasma_frequency_eV": 4.71, "resistivity_times_mean_free_path_along_best_axis_1e-16_ohm_m2": 12.1, "resistivity_times_mean_free_path_along_worst_axis_1e-16_ohm_m2": 34.0}, "structure": {"origin_choice": 2, "cell": {"a": 4.169, "c": 9.868}, "sites": [["Nd", "2c", 0.25, 0.25, 0.2554], ["Ir", "2a", 0.75, 0.25, 0], ["Ir", "2c", 0.25, 0.25, 0.6266], ["Si", "2b", 0.75, 0.25, 0.5], ["Si", "2c", 0.25, 0.25, 0.8711]], "relaxed_in": "r²SCAN", "starting_structure": "a calculated one from the Materials Project"}, "ground_state": {"method": "r²SCAN", "program": "our DFT code", "energy_above_hull_meV_per_atom": 26, "magnetic_order_without_4f_moments": "none"}, "notes_on_the_results": {"notes": ["The plasma frequency is 4.71 eV in the ab plane and 2.32 along c, with a root mean square of 4.07. On their own k-mesh, these sums have 0.48 states per eV and atom at the Fermi level.", "The resistivity times λ is 12.1 × 10⁻¹⁶ Ω m² in the ab plane and 34.0 along c, with a harmonic mean of 15.4.", "The remaining notes are on the crystal's structure and ground state.", "The crystal lies 26 meV per atom above another structure of this formula, one from the Materials Project in space group I4/mmm."]}, "run_times": {"this_property": ["Our DFT code, r²SCAN single point with band energies (10 atoms, 256 k-points, bands at 56 k-points): 19 s on 4 vCPUs (AMD EPYC).", "Our DFT code, r²SCAN single point with band energies, 2 runs (10 atoms, 256 k-points): 9 s (bands at 126 k-points) and 13 s (bands at 320 k-points) on 16 vCPUs (AMD EPYC).", "BoltzTraP2, band interpolation and Boltzmann transport, 2 runs (10 atoms, 7 bands): 4 s (56 irreducible k-points) and 4 s (126 irreducible k-points) on 4 vCPUs (Intel Xeon).", "Together these used 7.7 vCPU-minutes."]}}